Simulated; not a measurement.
{"film": "Mo", "face": "Mo(110)", "precursor": "Mo(PhEt)2", "co_reactants": ["NH3"], "abbreviations": {"PhEt": "ethylbenzene, C8H10"}, "about": "A calculated cycle of thermal atomic layer deposition (ALD), in growth on one face of the film itself, so it says nothing of nucleation on another material. Its values are calculated, and use a measurement only where they say so. The precursor and the process may never have been tried, and volatility wasn't calculated. * marks an adsorbed species, (g) a gas and (s) a solid. Formulas show which atoms are joined, and no multiple bonds.", "caveat": "In rev-vdW-DF2's tests of this slab with Cl, CO and an adatom, a finer k-mesh than the energies' moved an energy of adsorption by up to 0.03 eV (1.5%), a wider cell (where the site was the same) by 0.02 eV (0.8%), and more held layers by 0.02 eV (0.9%), where the percentages are of those energies' mean size. ", "series": ["Thermal ALD on Mo(110) with NH3, in which the metal's precursor changes", "Thermal ALD on Mo(110) from Mo(PhEt)2, in which the co-reactant changes", "Thermal ALD from Mo(PhEt)2 and NH3, in which the film or its face changes"], "conditions": "Mo(PhEt)2 at 10 Pa for 2 s, then NH3 at 100 Pa for 10 s, each followed by 5 s in vacuum.", "method": {"slab": "The slab was cut from the crystal at rev-vdW-DF2's lattice (a = 3.149 Å), and is 6.7 Å thick, with its lowest 50% of atoms held.", "dft": "Plane-wave PAW DFT in our DFT code. Each adsorbed fragment and each step was calculated alone on a slab about 11 to 14 Å wide. Learned potentials proposed poses and paths, and rev-vdW-DF2 gave the structures and the adsorbates' harmonic vibrations. r²SCAN+rVV10, optB88-vdW and RPBE are single points on those. optB88-vdW is close kin to rev-vdW-DF2, so their agreement shows little. RPBE has no dispersion, and can leave a molecule unbound on those structures, which acts as a false barrier to its landing, so its kinetics means little for bulky precursors.", "network": "The steps were listed by rule: the loss of each ligand, the scissions of small fragments, chosen transfers of H and of ligands, and the ways to volatile products. A step outside that list may be faster. A metal complex or silane that any of our cycles doses is taken only in the pose in which it lands, even where a step makes it on the face. Some have a form that is lower by 0.2 to about 2 eV, so such a step can be far too slow. A larger ligand breaks down only by the one or two routes that a rough search with the learned potential PET-MAD found easiest, and takes H in one order. That choice matters: for one Ru precursor, adding other cycles' carbon fragments cut the growth 7 to 600 times, and the precursor's own deposition thousands of times.", "rates": "Harmonic transition-state theory, on the adsorbates' own modes less a saddle's lowest, with those under 50 cm⁻¹ raised to that, and ideal gases with their full entropy. There's no tunnelling, and equivalent paths count once. Diffusion and a molecule's landing in its adsorbed state are assumed to have no barrier. An atom joins or leaves a solid, with no barrier, as a bare adatom. On a flat face a lone one usually lies well above the solid, so the last ligand may leave more easily at a real step or island. A metal atom can also do so with one of the face's O, as at a kink, and in a further run with one halogen. Either can give etching, which may or may not be real. Where DFT's layers of a compound film's own elements, or of Al or Zn, gather into islands, atoms also pass straight between those and the solids, which can speed etching as well as growth, though a step's values are a lone adatom's. Other atoms first have to leave theirs.", "simulation": "Our own mean-field rate equations, with 15 sites a nm² and nothing fitted to measurements, ran from the clean face for up to 100 cycles. Residues can go on building up for thousands, so even a growth that isn't marked as still changing may later fall, or stop. By-products never return, one with a metal, Si or B but no C or H leaves no faster than its vapour pressure in that functional allows (where it isn't also a reactant, and the calculated solids and 100 Pa of O2 can make it up; RPBE's is often many powers of ten above the others', and can give false etching), and the face keeps its structure. In a cycle, residues stay on top and block the face, and a solid that their chemical potentials favour is only noted. The precursor was also run by itself, on the steps that all its cycles on this face share, and once more with its metal's carbides, nitrides, oxides and phosphides free to grow and one atomic layer of the film within reach. Any carbon of its own can also become graphite, with no barrier, in a third such run, and in no other. In those three its own O, and its N except on a nitride, are crowded as its other fragments are. No other solid has a surface of its own, so the model can miss the growth of an oxide that ends a real window. The cycles ended sooner only where they repeated exactly, or were very slow to integrate. Any others are marked as still changing if their deposit varied by over 5% plus 0.005 atoms a nm² in the last 30, unless they swing. A swing's mean can depend on the time steps. Bare foreign adatoms that are under 1e-20 a site name no solid, unless the face also holds islands of them, or bare carbon chains.", "crowding": "A fragment's binding weakens as in DFT's layers of it, or of one with the same two or more atoms other than H, and steeply beyond the densest, which a small cell can make too sharp for a large ligand. Any other, and NH3, is raised by the layer's spreading pressure times its van der Waals footprint, and if it's volatile by at most its binding. Any attraction in DFT's layers is left out, unless single atoms gather into islands. A gas with a calculated vapour pressure counts as volatile above 1e-4 Pa, a sharp switch that can itself start or stop the growth. Only this cycle's own layers lend their curves, so another cycle on this face may crowd the same fragment differently. A molecule that may lie on top of the layer takes almost no room, so one that evaporates slowly can pile up past a layer. A metal complex's saddle is raised as its reactants are, and any other by the mean of its two sides. There are no hydrogen bonds between unlike species, so NH3 and H2O are hindered too much. In 5678 of our rev-vdW-DF2 calculations of a fragment or a saddle in a layer of another, made after this rule was chosen, the mean rise was 0.52 eV, and 0.80 eV by this rule, whose mean error was 0.50 eV (77% of the rises' mean size). 40% of those layers were of O, CO, Cl or F, and 75% on pure metals. A full layer can jam, since a step's products need their whole size in it, which can give a false lack of growth. Growth can be very sensitive to those sizes: making one residue 7% smaller cut one cycle's a hundredfold, and giving fragments that differ only in H their own sizes, in place of one, moved some onsets by over 200 K, in several functionals alike. The model also assumes that H crowds only H, that bare metal atoms crowd only each other, that a co-reactant's own O, N, halogen, Si, B, Al or Zn species crowd only each other (but for O beside a halide or oxide precursor), and that all the rest crowd each other. In DFT's layers those groups do crowd each other. The assumption stands in for a real layer's defects and for reactions on top of it, so the groups' amounts can add up to more than a real face holds. One further run has a single group. Where a layer was calculated in two cells, and its lone fragment binds more strongly in the wider one than in the narrower, that gain is left out, as is any smaller repulsion."}, "checks_against_measurements": ["This model missed our pass mark against published processes (70% of each outcome right, and temperatures within 50 K, better than guessing their median and 75% in order). So did an earlier version, whose cases guided its changes. It ran at its own doses, on flat faces, and is fitted to no case, but wasn't built blind to any. Growth counted, self-limited or not, at any temperature that the paper tried, unless one foreign solid stayed favoured. The figures are rev-vdW-DF2's. Its new cases are too few for a pass. Of 6 processes that grew the metal, it grew it in 3, but all of those are just old cases with one more dose. In 6 that grew an oxide or a nitride, it grew no metal, but nothing else either. For 7 precursors, its temperatures of decomposition were a mean 219 K from the published ones (42% of the absolute temperature; +162 K with its sign), or 120 K (23%; +40 K) if their carbon can become graphite, against 85 K for guessing their median. Many of the published ones are only upper bounds, and one is disputed. On the old cases, which are no test of the changes, it grew the metal in 19 of the 24 that did (RPBE in 4, and rev-vdW-DF2 in 2 if every adsorbate crowds every other), and wrongly in 3 of the 11 that didn't. It was off by 78 K (16%; +58 K) in 18 lowest reported temperatures of growth, against 47 K for guessing, and by 267 K (50%; +255 K) in 8 of decomposition, or 126 K (24%; +37 K) with graphite, against 86 K. Temperatures outside 50 to 650 °C count as those ends, and without graphite 9 of the 15 precursors didn't decompose below 650 °C. Most of the processes that grew the metal burn the ligands of Ru, Rh or Ir, and none confirms the model's growth from a chloride, or of a silicide or an aluminide.", "Against the tabulated enthalpies of 26 whole reactions of 12 precursors (halides, carbonyls and RuO₄), for each molecule of precursor, the mean absolute error was 1.57 eV (47% of the mean size) in rev-vdW-DF2, 1.59 (47%) in r²SCAN+rVV10, 1.94 (57%) in optB88-vdW and 1.76 (52%) in RPBE. Every one was too far uphill in every method, so the methods' spread doesn't show this error. VASP repeated three of them in all but RPBE, and was a further 0.05 to 0.36 eV uphill (2% to 13% of the error). In rev-vdW-DF2, 93 differences between them of over 0.3 eV (5.1 on average) were 15% off, and 95% had the right sign. So rev-vdW-DF2 missed our pass mark (0.5 eV and 15%). For 3 that burn two precursors' ligands, the mean absolute error was 5.53 eV (8.9% of the mean size) in rev-vdW-DF2, 4.46 (7.1%) in r²SCAN+rVV10, 5.67 (9.1%) in optB88-vdW and 4.88 (7.8%) in RPBE. So rev-vdW-DF2 missed our pass mark (the same).", "Against 15 barriers of small molecules on Ru, Rh, Ir and NiAl, derived from measurements (three are those of functionals that match molecular beams, one of them RPBE), the mean absolute error was 0.41 eV (46% of the mean size) in rev-vdW-DF2, 0.50 (55%) in r²SCAN+rVV10, 0.35 (39%) in optB88-vdW and 0.16 (18%) in RPBE. On average rev-vdW-DF2 put the 7 from the gas 0.56 eV (77%) too low, the 5 splittings on the surface 0.29 eV (31%) too low and the 3 recombinations 0.28 eV (22%) too high. In rev-vdW-DF2, 29 differences between them of over 0.2 eV (0.87 on average) were 58% off, and 86% had the right sign. So rev-vdW-DF2 missed our pass mark (0.2 eV and 25%, with differences under 50% off and 85% right in sign). RPBE met it. Trends between faces are barely tested. No measured case had a halogen, a precursor or a large ligand, or was on Mo or a silicide.", "Against 9 binding energies of H, O and small molecules on Ru, Rh and Ir, derived from measurements, the mean absolute error was 0.33 eV (29% of the mean size) in rev-vdW-DF2, 0.49 (43%) in r²SCAN+rVV10, 0.33 (29%) in optB88-vdW and 0.29 (25%) in RPBE. In rev-vdW-DF2, all of them were too strong. RPBE's error is mostly that of NH₃ and two alkanes, which it binds too weakly or not at all. In rev-vdW-DF2, 7 differences between them of over 0.2 eV (0.61 on average) were 25% off, and 100% had the right sign. So rev-vdW-DF2 missed our pass mark (0.2 eV and 25%, with differences under 50% off and 85% right in sign). Trends between faces are barely tested. No measured case had a halogen, a precursor or a large ligand, or was on Mo or a compound."], "this_network": {"fragments": 64, "steps": {"with a saddle": 81, "with no saddle on their lowest proposed path": 1, "with an estimated top": 3}, "layers": 12}, "how_steps_are_given": "Each functional's list is the reaction energy and the barrier (electronic, in eV), and log10 of the rate constant per second at 200, 300 and 400 °C. All are for the bare face, and count from reactants that lie apart, so crowding changes them. A rate is the constant times each reactant's coverage, and a landing's is for one site at its dose's pressure. The bonds and the prefactor are rev-vdW-DF2's, and the prefactor goes with the electronic barrier at 300 °C. The lists of fastest steps rank only scissions, chosen transfers and desorption, and not additions or most other reverse steps, which may be faster.", "cycle": {"simulation": "rev-vdW-DF2's at 600 °C", "outcome": "self-limited growth, with solid MoC favoured", "its last cycle's balance for each Mo atom, to two figures, without traces but with side reactions, which an endless supply of gas can make huge": "Mo(PhEt)2(g) + 1000 NH3(g) → Mo(s) + 0.29 PhEt(g) + 1.2 cyclo[C(CHCH2)CHCHCHCHCH](g) + 3.8 HCN(g) + 1600 H2(g) + 520 N2(g)", "route": "One closed route along that cycle's net flows, for one unit of Mo. Others run beside it, so its net reaction needn't be the balance. On balance this route takes up no NH3.", "net": {"reaction": "Mo(PhEt)2(g) → Mo(s) + 2 cyclo[C(CHCH2)CHCHCHCHCH](g) + 2 H2(g)", "electronic energy, and free energy at 200, 300 and 400 °C with each gas at 1 bar, in eV": {"rev-vdW-DF2": [1.46, -1.24, -1.72, -2.19], "r²SCAN+rVV10": [1.77, -0.93, -1.41, -1.88], "optB88-vdW": [1.3, -1.4, -1.87, -2.35], "RPBE": [0.83, -1.88, -2.35, -2.82]}, "by_other_methods": {"about": "Enthalpy at 298 K, partly from measurement. The gases and the solid's free atoms are in each method, in Gaussians, with rev-vdW-DF2's vibrations. The atoms condense by their elements' measured enthalpies of sublimation (CRC Handbook, 2000), and a compound forms from its elements in rev-vdW-DF2. It has no spin–orbit coupling, whose lowering of a heavy atom would put deposition further downhill. No rate or simulation uses it. Against the tabulated enthalpies of 12 reductions of gaseous halides and oxides by H₂, the mean absolute error was 0.46 eV (20% of the mean size) in ωB97M-V, 0.55 (23%) in ωB97M(2) and 0.35 (15%) in CCSD(T). So ωB97M-V missed our pass mark (0.5 eV and 15%). On the 26 reactions by which the slabs' methods were checked, the mean absolute error was 0.72 eV (21% of the mean size) in ωB97M-V, 0.85 (25%) in ωB97M(2) and 0.32 (9.4%) in CCSD(T). On the 3 that burn ligands, the mean absolute error was 1.68 eV (2.7% of the mean size) in ωB97M-V, 1.68 (2.7%) in ωB97M(2) and 0.32 (2.1%) in CCSD(T) (on the 1 that gave a value). No scored case had Rh or Ir.", "enthalpy_at_25_°C_eV": {"ωB97M-V": 0.65, "ωB97M(2)": 1.57}}}, "doses": [{"dose": "Mo(PhEt)2", "sum": "Mo(PhEt)2(g) → Mo(s) + 2 cyclo[C(CHCH2)CHCHCHCHCH](g) + 2 H2(g)", "steps": [{"step": "Mo(PhEt)2(g) → Mo(PhEt)2*", "rev-vdW-DF2": [-2.2, 0.0, 3.7, 3.6, 3.6], "r²SCAN+rVV10": [-2.51, 0.0, 3.7, 3.6, 3.6], "optB88-vdW": [-2.11, 0.0, 3.7, 3.6, 3.6], "RPBE": [0.21, 0.21, -3.6, -3.2, -2.9]}, {"step": "Mo(PhEt)2* → Mo(cyclo[C(CHCH3)CHCHCHCHCH])(PhEt)* + H*", "rev-vdW-DF2": [-3.53, 0.38, 10.5, 11.1, 11.5], "r²SCAN+rVV10": [-3.86, 0.4, 10.4, 10.9, 11.4], "optB88-vdW": [-3.21, 0.44, 9.9, 10.5, 11.0], "RPBE": [-2.18, 0.46, 9.7, 10.4, 10.9], "bonds_at_the_saddle": "C–H 1.47 Å", "log10_prefactor": 14.4}, {"step": "Mo(cyclo[C(CHCH3)CHCHCHCHCH])(PhEt)* → Mo(PhEt)* + cyclo[C(CHCH3)CHCHCHCHCH]*", "rev-vdW-DF2": [-0.51, 0.75, 4.5, 6.1, 7.2], "r²SCAN+rVV10": [-0.55, 0.85, 3.5, 5.2, 6.5], "optB88-vdW": [-0.59, 0.53, 6.9, 8.1, 8.9], "RPBE": [-0.69, 0.08, 11.6, 12.0, 12.2], "bonds_at_the_saddle": "Mo–C 2.95 Å", "log10_prefactor": 12.7}, {"step": "Mo(PhEt)* → Mo(cyclo[C(CHCH3)CHCHCHCHCH])* + H*", "rev-vdW-DF2": [-0.53, 0.46, 9.0, 9.6, 10.1], "r²SCAN+rVV10": [-0.67, 0.41, 9.6, 10.1, 10.5], "optB88-vdW": [-0.4, 0.55, 8.1, 8.9, 9.4], "RPBE": [-0.12, 0.72, 6.2, 7.3, 8.1], "bonds_at_the_saddle": "C–H 1.44 Å", "log10_prefactor": 13.7}, {"step": "Mo(cyclo[C(CHCH3)CHCHCHCHCH])* → Mo* + cyclo[C(CHCH3)CHCHCHCHCH]*", "rev-vdW-DF2": [-0.16, 0.58, 7.0, 8.1, 8.9], "r²SCAN+rVV10": [-0.16, 0.63, 6.5, 7.7, 8.5], "optB88-vdW": [-0.22, 0.49, 8.0, 8.9, 9.6], "RPBE": [-0.3, 0.49, 8.0, 8.9, 9.6], "bonds_at_the_saddle": "Mo–C 2.98 Å", "log10_prefactor": 13.2}, {"step": "cyclo[C(CHCH3)CHCHCHCHCH]* → cyclo[C(CHCH2)CHCHCHCHCH]* + H*", "times": "2", "rev-vdW-DF2": [-0.69, 0.33, 10.6, 11.0, 11.3], "r²SCAN+rVV10": [-0.75, 0.36, 10.3, 10.8, 11.1], "optB88-vdW": [-0.66, 0.39, 9.9, 10.5, 10.8], "RPBE": [-0.6, 0.41, 9.8, 10.3, 10.7], "bonds_at_the_saddle": "C–H 1.52 Å", "log10_prefactor": 13.9}, {"step": "cyclo[C(CHCH2)CHCHCHCHCH]* → cyclo[C(CHCH2)CHCHCHCHCH](g)", "times": "2", "rev-vdW-DF2": [4.04, 4.04, -23.9, -16.2, -10.9], "r²SCAN+rVV10": [4.48, 4.48, -28.6, -20.2, -14.3], "optB88-vdW": [3.74, 3.74, -20.8, -13.7, -8.7], "RPBE": [1.88, 1.88, -0.9, 2.7, 5.2], "log10_prefactor": 19.3}, {"step": "2 H* → H2*, with no saddle by assumption", "times": "2", "note": "Many starts of H2* fell apart as they relaxed on the learned potential PET-MAD, so the simulation lets it split and rejoin with no saddle, beside any path that has one. DFT didn't test that.", "reaction_energy_eV": {"rev-vdW-DF2": 1.01, "r²SCAN+rVV10": 1.13, "optB88-vdW": 0.99, "RPBE": 0.95}}, {"step": "H2* → H2(g)", "times": "2", "rev-vdW-DF2": [0.4, 0.4, 10.5, 11.1, 11.6], "r²SCAN+rVV10": [0.49, 0.49, 9.5, 10.3, 10.9], "optB88-vdW": [0.35, 0.35, 11.0, 11.6, 11.9], "RPBE": [0.21, 0.21, 12.6, 12.8, 13.0], "log10_prefactor": 14.7}, {"step": "Mo* → Mo(s)", "reaction_energy_eV": {"rev-vdW-DF2": -1.12, "r²SCAN+rVV10": -1.18, "optB88-vdW": -1.03, "RPBE": -0.99}}]}]}, "competing_reactions": {"fastest_steps_of_each_reactant_and_ligand": {"Mo(PhEt)2*": [{"step": "Mo(PhEt)2* → Mo(cyclo[C(CHCH3)CHCHCHCHCH])(PhEt)* + H*", "values": "as above"}, {"step": "Mo(PhEt)2* → Mo(PhEt)* + PhEt*", "note": "Its top isn't a converged saddle, but is held where a learned potential's was.", "rev-vdW-DF2": [-3.34, 1.6, 3.4, 4.7], "r²SCAN+rVV10": [-3.56, 1.04, 2.1, 3.8, 5.1], "optB88-vdW": [-3.21, 1.09, 1.4, 3.3, 4.6], "RPBE": [-2.56, 1.12, 1.1, 3.1, 4.4], "log10_prefactor": 12.9}, {"step": "Mo(PhEt)2* → Mo(PhEt)2(g)", "rev-vdW-DF2": [2.2, 2.2, -5.5, -1.3, 1.5], "r²SCAN+rVV10": [2.51, 2.51, -8.9, -4.1, -0.8], "optB88-vdW": [2.11, 2.11, -4.5, -0.5, 2.2], "RPBE": [-0.21, 0.0, 13.0, 13.1, 13.1], "log10_prefactor": 18.0}], "NH3*": [{"step": "NH3* + N* → NH2* + NH*", "rev-vdW-DF2": [-0.63, 0.58, 7.3, 8.1, 8.7], "r²SCAN+rVV10": [-0.65, 0.62, 7.0, 7.8, 8.4], "optB88-vdW": [-0.62, 0.6, 7.1, 7.9, 8.5], "RPBE": [-0.45, 0.7, 6.1, 7.1, 7.8], "bonds_at_the_saddle": "N–H 1.22 Å, N–H 1.45 Å", "log10_prefactor": 13.2}, {"step": "NH3* → NH2* + H*", "rev-vdW-DF2": [-0.83, 0.76, 5.8, 6.9, 7.7], "r²SCAN+rVV10": [-0.9, 0.78, 5.7, 6.8, 7.6], "optB88-vdW": [-0.82, 0.82, 5.2, 6.4, 7.3], "RPBE": [-0.65, 0.92, 4.1, 5.5, 6.5], "bonds_at_the_saddle": "N–H 1.33 Å", "log10_prefactor": 13.6}, {"step": "NH3* → NH3(g)", "rev-vdW-DF2": [1.12, 1.12, 4.3, 6.2, 7.5], "r²SCAN+rVV10": [1.21, 1.21, 3.3, 5.4, 6.8], "optB88-vdW": [1.12, 1.12, 4.3, 6.2, 7.4], "RPBE": [0.67, 0.67, 9.1, 10.2, 10.8], "log10_prefactor": 16.0}], "PhEt*": [{"step": "PhEt* → cyclo[C(CHCH3)CHCHCHCHCH]* + H*", "rev-vdW-DF2": [-0.7, 0.19, 11.7, 11.8, 12.0], "r²SCAN+rVV10": [-0.85, 0.17, 11.9, 12.0, 12.1], "optB88-vdW": [-0.59, 0.24, 11.2, 11.4, 11.6], "RPBE": [-0.3, 0.37, 9.7, 10.3, 10.6], "bonds_at_the_saddle": "C–H 1.47 Å", "log10_prefactor": 13.5}, {"step": "PhEt* → PhEt(g)", "rev-vdW-DF2": [2.65, 2.65, -10.4, -5.4, -2.0], "r²SCAN+rVV10": [2.95, 2.95, -13.6, -8.0, -4.2], "optB88-vdW": [2.48, 2.48, -8.6, -3.9, -0.7], "RPBE": [0.8, 0.8, 9.3, 10.8, 11.9], "log10_prefactor": 17.9}]}, "the_precursor_alone": {"about": "One dose and purge of the precursor on the clean face at 400 °C, in rev-vdW-DF2's simulation.", "gases_given_off_less_taken_up_per_nm2": {"H2(g)": 9.1, "Mo(PhEt)2(g)": -0.94, "cyclo[C(CCH)CHCHCHCHCH](g)": 0.095}, "left_on_each_nm2": {"C2*": 6.7, "C*": 0.86}, "one_of_its_routes": "Mo(PhEt)2(g) → Mo(s) + 10 H2(g) + 8 C2*", "steps": [{"step": "Mo(PhEt)2(g) → Mo(PhEt)2*", "values": "as above"}, {"step": "Mo(PhEt)2* → Mo(cyclo[C(CHCH3)CHCHCHCHCH])(PhEt)* + H*", "values": "as above"}, {"step": "Mo(cyclo[C(CHCH3)CHCHCHCHCH])(PhEt)* → Mo(PhEt)* + cyclo[C(CHCH3)CHCHCHCHCH]*", "values": "as above"}, {"step": "Mo(PhEt)* → Mo(cyclo[C(CHCH3)CHCHCHCHCH])* + H*", "values": "as above"}, {"step": "Mo(cyclo[C(CHCH3)CHCHCHCHCH])* → Mo* + cyclo[C(CHCH3)CHCHCHCHCH]*", "values": "as above"}, {"step": "cyclo[C(CHCH3)CHCHCHCHCH]* → cyclo[C(CHCH2)CHCHCHCHCH]* + H*", "times": "2", "values": "as above"}, {"step": "cyclo[C(CHCH2)CHCHCHCHCH]* → cyclo[C(CHCH)CHCHCHCHCH]* + H*", "times": "2", "rev-vdW-DF2": [-0.29, 0.62, 7.9, 8.8, 9.5], "r²SCAN+rVV10": [-0.33, 0.67, 7.3, 8.4, 9.1], "optB88-vdW": [-0.23, 0.65, 7.5, 8.5, 9.3], "RPBE": [-0.22, 0.66, 7.4, 8.5, 9.2], "bonds_at_the_saddle": "C–H 1.67 Å", "log10_prefactor": 14.3}, {"step": "cyclo[C(CHCH)CHCHCHCHCH]* → cyclo[C(CCH)CHCHCHCHCH]* + H*", "times": "2", "rev-vdW-DF2": [-0.64, 0.48, 9.3, 10.0, 10.5], "r²SCAN+rVV10": [-0.74, 0.46, 9.4, 10.1, 10.6], "optB88-vdW": [-0.57, 0.56, 8.5, 9.3, 9.9], "RPBE": [-0.62, 0.51, 8.9, 9.7, 10.2], "bonds_at_the_saddle": "C–H 1.48 Å", "log10_prefactor": 14.2}, {"step": "cyclo[C(CCH)CHCHCHCHCH]* → cyclo[C(CCH)CCHCHCHCH]* + H*", "times": "2", "rev-vdW-DF2": [0.17, 1.01, 3.8, 5.4, 6.6], "r²SCAN+rVV10": [0.15, 1.07, 3.1, 4.9, 6.1], "optB88-vdW": [0.18, 1.07, 3.1, 4.9, 6.1], "RPBE": [0.2, 1.06, 3.2, 4.9, 6.2], "bonds_at_the_saddle": "C–H 1.57 Å", "log10_prefactor": 14.3}, {"step": "cyclo[C(CCH)CCHCHCHCH]* → cyclo[C(C)CCHCHCHCH]* + CH*", "times": "2", "rev-vdW-DF2": [-0.04, 1.12, 1.8, 3.8, 5.2], "r²SCAN+rVV10": [-0.11, 1.16, 1.3, 3.4, 4.8], "optB88-vdW": [-0.08, 1.12, 1.8, 3.8, 5.2], "RPBE": [-0.06, 1.15, 1.5, 3.5, 5.0], "bonds_at_the_saddle": "C–C 2.04 Å", "log10_prefactor": 13.6}, {"step": "cyclo[C(C)CCHCHCHCH]* → CCHCHCHCHCC*", "times": "2", "rev-vdW-DF2": [-0.69, 0.92, 3.9, 5.6, 6.7], "r²SCAN+rVV10": [-0.86, 0.89, 4.2, 5.8, 6.9], "optB88-vdW": [-0.68, 0.97, 3.3, 5.1, 6.3], "RPBE": [-0.73, 0.92, 3.9, 5.5, 6.7], "bonds_at_the_saddle": "C–C 1.89 Å", "log10_prefactor": 13.6}, {"step": "CCHCHCHCHCC* → CCHCHCCHCC* + H*", "times": "2", "rev-vdW-DF2": [-0.28, 0.6, 8.3, 9.2, 9.9], "r²SCAN+rVV10": [-0.36, 0.61, 8.2, 9.1, 9.8], "optB88-vdW": [-0.27, 0.66, 7.6, 8.6, 9.4], "RPBE": [-0.26, 0.65, 7.7, 8.8, 9.5], "bonds_at_the_saddle": "C–H 1.61 Å", "log10_prefactor": 14.4}, {"step": "CCHCHCCHCC* → CHCCHCC* + CHC*", "times": "2", "rev-vdW-DF2": [-0.62, 0.95, 4.0, 5.6, 6.7], "r²SCAN+rVV10": [-0.67, 0.96, 3.9, 5.5, 6.6], "optB88-vdW": [-0.53, 1.09, 2.5, 4.4, 5.7], "RPBE": [-0.6, 1.09, 2.5, 4.3, 5.6], "bonds_at_the_saddle": "C–C 1.80 Å", "log10_prefactor": 13.9}, {"step": "CHCCHCC* → CHCCH* + C2*", "times": "2", "rev-vdW-DF2": [-0.47, 0.92, 3.7, 5.3, 6.5], "r²SCAN+rVV10": [-0.61, 0.87, 4.2, 5.7, 6.8], "optB88-vdW": [-0.46, 0.97, 3.2, 4.9, 6.1], "RPBE": [-0.43, 1.02, 2.7, 4.5, 5.7], "bonds_at_the_saddle": "C–C 2.06 Å", "log10_prefactor": 13.4}, {"step": "CHCCH* → CHC* + CH*", "times": "2", "rev-vdW-DF2": [-0.78, 0.51, 7.9, 8.9, 9.5], "r²SCAN+rVV10": [-0.92, 0.51, 8.0, 8.9, 9.6], "optB88-vdW": [-0.83, 0.51, 8.0, 9.0, 9.6], "RPBE": [-0.83, 0.5, 8.1, 9.0, 9.6], "bonds_at_the_saddle": "C–C 1.96 Å", "log10_prefactor": 13.4}, {"step": "CHC* → C2* + H*", "times": "4", "rev-vdW-DF2": [-0.15, 1.0, 3.8, 5.5, 6.6], "r²SCAN+rVV10": [-0.21, 1.02, 3.6, 5.3, 6.5], "optB88-vdW": [-0.14, 1.05, 3.3, 5.1, 6.3], "RPBE": [-0.1, 1.05, 3.3, 5.0, 6.3], "bonds_at_the_saddle": "C–H 1.39 Å", "log10_prefactor": 14.3}, {"step": "CH* → C* + H*", "times": "4", "rev-vdW-DF2": [-0.01, 1.11, 2.3, 4.2, 5.5], "r²SCAN+rVV10": [-0.03, 1.18, 1.5, 3.5, 4.9], "optB88-vdW": [0.04, 1.17, 1.6, 3.6, 5.0], "RPBE": [0.16, 1.24, 0.9, 3.0, 4.5], "bonds_at_the_saddle": "C–H 1.53 Å", "log10_prefactor": 13.9}, {"step": "2 C* → C2*", "times": "2", "rev-vdW-DF2": [-0.13, 1.65, -4.3, -1.3, 0.9], "r²SCAN+rVV10": [-0.1, 1.72, -5.0, -1.9, 0.4], "optB88-vdW": [-0.21, 1.57, -3.5, -0.6, 1.4], "RPBE": [-0.35, 1.39, -1.5, 1.1, 2.8], "bonds_at_the_saddle": "C–C 2.06 Å", "log10_prefactor": 13.2}, {"step": "2 H* → H2*, with no saddle by assumption", "times": "10", "values": "as above"}, {"step": "H2* → H2(g)", "times": "10", "values": "as above"}, {"step": "Mo* → Mo(s)", "values": "as above"}]}, "by_thermodynamics": {"about": "Each reactant's most favourable overall reaction by itself or with the film, whatever its rate, among the calculated solids and this network's gases, by rev-vdW-DF2's free energy at 300 °C.", "Mo(PhEt)2": {"reaction": "31 Mo(s) + Mo(PhEt)2(g) → 16 Mo2C(s) + 10 H2(g)", "electronic energy, and free energy at 200, 300 and 400 °C with each gas at 1 bar, in eV": {"rev-vdW-DF2": [-8.81, -16.41, -17.45, -18.54], "r²SCAN+rVV10": [-7.02, -14.62, -15.66, -16.75], "optB88-vdW": [-8.04, -15.63, -16.67, -17.76], "RPBE": [-4.61, -12.21, -13.25, -14.34]}, "agreement": "The functionals agree on the sign at 300 °C, where they differ by up to 4.20 eV, or 27% of its mean size."}, "NH3": {"reaction": "2 Mo(s) + NH3(g) → Mo2N(s) + 3/2 H2(g)", "electronic energy, and free energy at 200, 300 and 400 °C with each gas at 1 bar, in eV": {"rev-vdW-DF2": [-0.29, -0.78, -0.82, -0.86], "r²SCAN+rVV10": [-0.12, -0.61, -0.64, -0.69], "optB88-vdW": [-0.35, -0.84, -0.88, -0.92], "RPBE": [0.37, -0.12, -0.16, -0.2]}, "agreement": "The functionals agree on the sign at 300 °C, where they differ by up to 0.72 eV, or 115% of its mean size."}}, "decomposition_in_the_gas": {"method": "Single points in Gaussian bases in our DFT code, on PBE0-D3(BJ) structures, for the single steps that a search with the learned potential OrbMol-v2 found likeliest. Saddles have transition-state theory's rates, and bonds that break without one a ceiling, from rejoining at every collision. The rates are for 10 Pa of the vapour in 100 Pa of N2, and are forward ones alone, so less is lost where the products rejoin. Surfaces, chains and routes of several steps aren't counted, and can be far faster. Against 5 measured rates of silanes' and aluminium alkyls' eliminations at high pressure, the rates were off by a mean factor of 18.1 in ωB97M-V, 19.8 in PBE0-D3(BJ) and 86.0 in r²SCAN-D4. As free-energy barriers, in ωB97M-V, 8 differences between them of over 0.2 eV (0.68 on average) were 29% off, and 100% had the right sign. So ωB97M-V missed our pass mark (tenfold, with differences under 50% off and 85% right in sign). No transition metal's rate was checked, nor the slowing at low pressure. These rates aren't in the simulation.", "Mo(PhEt)2": {"fastest_at_400_°C": "Mo(PhEt)2 → Mo(cyclo[C(CH2)CHCHCHCHCH])(PhEt) + CH3", "log10 of a ceiling on the calculated channels' forward rate per second at 200, 300 and 400 °C": {"ωB97M-V": [-14.9, -8.8, -4.5], "PBE0-D3(BJ)": [-14.3, -8.4, -4.2], "r²SCAN-D4": [-11.4, -6.0, -2.1], "ωB97M(2)": [-17.5, -11.0, -6.4]}}, "NH3": {"fastest_at_400_°C": "NH3 → NH2 + H", "log10 of a ceiling on the calculated channels' forward rate per second at 200, 300 and 400 °C": {"ωB97M-V": [-38.2, -29.6, -23.6], "PBE0-D3(BJ)": [-36.8, -28.6, -22.7], "r²SCAN-D4": [-36.3, -28.1, -22.3], "ωB97M(2)": [-38.4, -29.8, -23.8], "CCSD(T)": [-37.9, -29.4, -23.5]}}}}, "simulated_growth": {"about": "Simulated every 25 °C. Growth is the metal's atoms a nm² in the last cycle, and counts from 0.15. It's unlimited, as in chemical vapour deposition, if it's over 30 or if a dose of the precursor by itself still deposits over a quarter as much after 200 to 1,900 s of it, on the shared steps, which lack any traps or routes that this cycle's add. That deposit may then still be changing, by tenfold or more. What one reactant deposits otherwise is named at about that share, and etching is a net loss of the metal. Such rates assume an endless supply of gas. Self-limited growth needn't be saturated, since the cycle may clear the residues that stop a reactant by itself. A window is where growth is self-limited, the metal's share of the deposit is within 9 at.% of the film's, the precursor doesn't go on depositing with its residues, and no foreign solid is named. One is named only if it's favoured at the end of every dose (in unlimited growth, of the precursor's), among the elements and the incomplete set of compounds, nearly all binary, that were calculated. The face also has to hold over one atom a nm² of each of its foreign elements, even if only in whole ligands, so a solid may be favoured within a window too. Of several, the one that gains most for each of its atoms is named, though another may be more stable. All four functionals put every checked deposition from a halide, a carbonyl or RuO4 too far uphill, by about half of its enthalpy's mean size, so a lack of growth, or etching, may be false even where they agree.", "doubt": "The precursor's carbon has no sink in the model's main runs, so any that stays shuts the face, and limits the growth by assumption. A lack of deposition by the precursor alone, or a window's upper end, is therefore no sign that it's stable. In the other limit, if its carbon can also become graphite with no barrier, which may be too easy, the precursor alone first goes on depositing at 200 °C in rev-vdW-DF2. Only bare C atoms and chains become graphite, so any other fragments can jam the face, and delay that by over 100 K.", "rev-vdW-DF2": {"outcomes": {"50 °C": "no growth of Mo, with solid MoC favoured", "75 to 100 °C": "no growth of Mo, with solid MoN favoured", "125 °C": "no growth of Mo, with solid MoC favoured", "150 to 350 °C": "no growth of Mo, with solid C favoured", "375 to 575 °C": "no growth of Mo, with solid MoC favoured", "600 to 625 °C": "self-limited growth, with solid MoC favoured", "650 °C": "self-limited growth, with solid MoC favoured; the precursor by itself deposits more if its residues can form MoC"}, "°C": [100, 150, 200, 250, 300, 350, 400], "Mo in a cycle": [0, 0, 0, 0, 0, 0, 0], "Mo from the precursor alone, with no sink for its carbon": [0, 0, 0, 0, 0, 0, 0], "Mo from the precursor alone, if its residues can form solids, and its carbon graphite, with no barrier": [0, 0, 0.9, 5.1, 77, 740, 2900], "C left in broken ligands by its first dose": [19, 19, 19, 18, 14, 14, 14], "at_400_°C_where_the_cycles_give_no_growth": {"left_on_each_nm2": {"N*": 8.7, "CN*": 3.4, "C2*": 3.2, "C*": 0.92}, "most_limiting_step": "NH3* + N* → NH2* + NH*, in the dose and purge of NH3. Its barrier on the bare face is 0.58 eV. Made ten times faster both ways, it raises the growth a few cycles later from 0.0022 to 0.021, the most of 21 tried that pile up no residue. Over the last 20 of 200 more cycles the mean growth is 0.022 with that haste, and 0.0023 without."}}, "r²SCAN+rVV10": {"outcomes": {"50 to 75 °C": "no growth of Mo, with solid MoC favoured", "100 to 125 °C": "no growth of Mo, with solid MoN favoured", "150 °C": "no growth of Mo, with solid MoC favoured", "175 to 375 °C": "no growth of Mo, with solid C favoured", "400 to 650 °C": "no growth of Mo, with solid MoC favoured"}, "°C": [100, 150, 200, 250, 300, 350, 400], "Mo in a cycle": [0, 0, 0, 0, 0, 0, 0], "Mo from the precursor alone, with no sink for its carbon": [0, 0, 0, 0, 0, 0, 0], "Mo from the precursor alone, if its residues can form solids, and its carbon graphite, with no barrier": [0, 0, 0.012, 1.3, 8.1, 100, 700], "C left in broken ligands by its first dose": [20, 20, 20, 20, 18, 14, 14], "at_400_°C_where_the_cycles_give_no_growth": {"left_on_each_nm2": {"N*": 10, "CN*": 6.2, "C2*": 0.81, "C*": 0.15}}}, "optB88-vdW": {"outcomes": {"50 °C": "no growth of Mo, with solid MoC favoured", "75 to 100 °C": "no growth of Mo, with solid MoN favoured", "125 to 525 °C": "no growth of Mo, with solid C favoured", "550 to 575 °C": "no growth of Mo, with solid MoC favoured", "600 °C": "self-limited growth, with solid MoC favoured", "625 to 650 °C": "self-limited growth, with solid MoC favoured; the precursor by itself deposits more if its residues can form MoC"}, "°C": [100, 150, 200, 250, 300, 350, 400], "Mo in a cycle": [0, 0, 0, 0, 0, 0, 0.025], "Mo from the precursor alone, with no sink for its carbon": [0, 0, 0, 0, 0, 0, 0], "Mo from the precursor alone, if its residues can form solids, and its carbon graphite, with no barrier": [0, 0, 1.1, 6.1, 95, 870, 2900], "C left in broken ligands by its first dose": [19, 19, 19, 16, 14, 14, 14], "at_400_°C_where_the_cycles_give_no_growth": {"left_on_each_nm2": {"N*": 8.2, "C2*": 3.6, "CN*": 2.5, "C*": 1.3}, "most_limiting_step": "NH3* + N* → NH2* + NH*, in the dose and purge of NH3. Its barrier on the bare face is 0.60 eV. Made ten times faster both ways, it raises the growth a few cycles later from 0.025 to 0.045, the most of 25 tried that pile up no residue. Over the last 20 of 200 more cycles the mean growth is 0.046 with that haste, and 0.025 without."}}, "RPBE": {"outcomes": {"50 to 600 °C": "no growth of Mo", "625 to 650 °C": "no growth of Mo, with solid Mo2C favoured"}, "°C": [100, 150, 200, 250, 300, 350, 400], "Mo in a cycle": [0, 0, 0, 0, 0, 0, 0], "Mo from the precursor alone, with no sink for its carbon": [0, 0, 0, 0, 0, 0, 0], "Mo from the precursor alone, if its residues can form solids, and its carbon graphite, with no barrier": [0, 0, 0, 0, 0, 0, 0], "C left in broken ligands by its first dose": [0, 0, 0, 0, 0, 0, 0], "at_400_°C_where_the_cycles_give_no_growth": {"left_on_each_nm2": {"N*": 7.8, "CN*": 0.17}, "most_limiting_step": "Mo(PhEt)2* → Mo(cyclo[C(CHCH3)CHCHCHCHCH])(PhEt)* + H*, in the dose and purge of Mo(PhEt)2. Its barrier on the bare face is 0.46 eV. Made ten times faster both ways, it raises the growth a few cycles later from 0.00019 to 0.0016, the most of 25 tried that pile up no residue. Over the last 20 of 200 more cycles the mean growth is 0.00089 with that haste, and 0.00015 without."}}, "rev-vdW-DF2, if every adsorbate crowds every other": {"50 to 125 °C": "no growth of Mo, with solid MoC favoured", "150 to 425 °C": "no growth of Mo, with solid C favoured", "450 °C": "no growth of Mo, with solid Mo2N favoured", "475 °C": "no growth of Mo", "500 to 575 °C": "self-limited growth, with solid MoC favoured", "600 to 650 °C": "self-limited growth, with solid MoC favoured; the precursor by itself deposits more if its residues can form MoC"}}, "one_simulated_cycle": {"about": "Cycle 5 of rev-vdW-DF2's simulation at 600 °C, on each nm². Only the largest amounts are given.", "doses": [{"dose": "Mo(PhEt)2", "gases_given_off_less_taken_up": {"H2(g)": 0.62, "cyclo[C(CHCH2)CHCHCHCHCH](g)": 0.21, "Mo(PhEt)2(g)": -0.17, "PhEt(g)": 0.05, "N2(g)": 0.046}, "left_after_its_purge": {"N*": 7.0, "C2*": 5.7, "C*": 2.1}}, {"dose": "NH3", "gases_given_off_less_taken_up": {"H2(g)": 270, "NH3(g)": -180, "N2(g)": 89, "HCN(g)": 0.65}, "left_after_its_purge": {"N*": 7.1, "C2*": 5.3, "C*": 2.3}}]}, "simulated_window_up_to_400_°C": {"rev-vdW-DF2": "none", "r²SCAN+rVV10": "none", "optB88-vdW": "none", "RPBE": "none", "agreement": "No functional has one.", "rev-vdW-DF2, if every adsorbate crowds every other": "none"}}